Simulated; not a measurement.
{"formula": "LaSi3N5", "space_group": "P2_12_12_1", "property": "surface energy and band edges", "of": {"face": "(0 1 0)", "termination": "N, with Si at 0.39 Å beneath it as cut"}, "method": {"name": "r²SCAN on a slab, with HSE06 for the band edges that are marked so", "program": "dft", "known_error": "In our tests on ten faces, ionisation energies were on average 0.4 eV off in HSE06 and 0.8 in r²SCAN, and up to 1.1 and 1.7 too low (MgO), and seven faces' affinities 0.3 and 0.4 eV off on average, and up to 0.9 and 1.2; the surface energy is untested."}, "notes": ["The band edges are the crystal's own, and leave out the face's states in the gap.", "The cut isn't flat, but goes round some atoms.", "The cut breaks 14.7 La–N (2.43 to 3.13 Å) and 7.3 Si–N (1.77 Å) bonds per nm², for the two new faces together.", "The slab is bare and stoichiometric. A learned potential (PET-OMat) chose its cut and starting positions, from which r²SCAN relaxed it, with its middle held. A reconstruction may have been missed.", "The remaining notes are on the crystal's structure and ground state.", "The gap in r²SCAN is typically 20 to 30% too narrow, by our tests."], "structure": {"cell": {"a": 4.813, "b": 7.849, "c": 11.308}, "sites": [["La", "4a", 0.0033, 0.0592, 0.1686], ["Si", "4a", 0.0092, 0.1624, 0.8404], ["Si", "4a", 0.0194, 0.2935, 0.5834], ["Si", "4a", 0.0184, 0.4676, 0.0414], ["N", "4a", 0.0387, 0.3421, 0.9218], ["N", "4a", 0.158, 0.2071, 0.7068], ["N", "4a", 0.1673, 0.3896, 0.1667], ["N", "4a", 0.1793, 0.9826, 0.9081], ["N", "4a", 0.1963, 0.6517, 0.9924]], "relaxed_in": "r²SCAN", "starting_structure": "a calculated one from the Materials Project", "slab": {"atoms": 108, "thickness_A": 23.5, "surface_cell": {"a": 4.81, "b": 11.31, "gamma": 90.0}}}, "values": {"surface_energy_J_per_m2": 2.45, "ionisation_energy_eV": 5.38, "electron_affinity_eV": 1.69, "ionisation_energy_hse06_eV": 5.88, "electron_affinity_hse06_eV": 1.16, "gap_at_face_eV": 2.66, "filled_surface_states_above_valence_top_eV": 0.46, "empty_surface_states_below_conduction_bottom_eV": 0.58, "tensile_surface_stress_averaged_over_directions_N_per_m": -1.5, "outer_atoms_move_out_from_slab_middle_A": {"N": -0.09}}, "ground_state": {"method": "r²SCAN", "program": "dft", "energy_above_hull_meV_per_atom": 0, "magnetic_order": "none"}, "notes_on_the_results": {"notes": ["Another cut of this face gives 2.45 J/m²."]}, "run_times": {"this_property": ["The learned potential PET-OMat, first guess at the structure, which DFT may not use (36 atoms): 13 s on 4 vCPUs (AMD EPYC).", "The learned potential PET-OMat, screening and relaxations of candidate slabs, 5 runs: from 1.9 min (at most 128 atoms, 1 face) to 15 min (at most 200 atoms, 5 faces) on 16 vCPUs, summing to 34 min.", "r²SCAN single point, 2 runs (cell with vacuum): 5 s (180 atoms, 6 k-points) and 7 s (216 atoms, 4 k-points) on one H100 GPU.", "r²SCAN single point, 8 runs: from 18 s (36 atoms, 30 k-points) to 2.3 min (108 atoms, 6 k-points, cell with vacuum) on 4 vCPUs, summing to 6.7 min.", "r²SCAN single point, 9 runs: from 23 s (72 atoms, 6 k-points, cell with vacuum) to 12 min (216 atoms, 25 k-points, cell with vacuum) on 16 vCPUs, summing to 19 min.", "r²SCAN relaxation in a fixed cell (36 atoms, 12 k-points, cell with vacuum, 7 steps): 3.3 min on 4 vCPUs (AMD EPYC 7R43).", "r²SCAN relaxation in a fixed cell, 7 runs (cell with vacuum): from 34 s (108 atoms, 8 k-points, 6 steps) to 2.2 min (180 atoms, 6 k-points, 8 steps) on 16 vCPUs, summing to 8.2 min.", "r²SCAN single point with band energies, 4 runs (cell with vacuum): from 37 s (72 atoms, 15 k-points, bands at 22 k-points) to 5.9 min (180 atoms, 6 k-points, bands at 14 k-points) on 16 vCPUs, summing to 12 min.", "r²SCAN single point with band energies, 2 runs (36 atoms, bands at 1 k-point): 15 s (30 k-points) and 22 s (18 k-points) on 4 vCPUs (Intel Xeon 6975P-C).", "HSE06 single point with band energies (36 atoms, 18 k-points, bands at 4 k-points): 55 s on 16 vCPUs (Intel Xeon).", "HSE06 single point, 4 runs (cell with vacuum): from 70 s (36 atoms, 6 k-points) to 6.0 min (108 atoms, 4 k-points) on 16 vCPUs (Intel Xeon), summing to 14 min.", "Together these used 24 vCPU-hours and 12 s of an H100.", "These runs were for 5 cuts of its faces together."]}}